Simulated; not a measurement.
{"formula": "MnSnO3", "space_group": "R3c", "property": "magnetic ground state among collinear orders", "method": {"name": "r²SCAN+U (U = 1.7 eV on Mn)", "program": "dft", "known_error": "On oxides and halides with a U in our tests, it told rightly whether a magnet has a net moment or is an antiferromagnet in 158 of 184, missed measured ordered moments by 0.3 μB on average, and gave an order to 10 of 11 that really have none."}, "notes": ["The moments are spins alone, and a site's is that within a sphere whose radius is about 0.4 of its atom's shortest bond.", "The values with spin–orbit coupling rest on a further run, with no atom moved and the spins started along c. All the others leave it out.", "In our tests on oxides of divalent Mn or Ni, the gap in r²SCAN with a U was mostly too narrow, by up to 1.8 eV."], "caution": "Some of these results are doubtful; see the notes after them.", "structure": {"cell": {"a": 5.393, "c": 14.072}, "sites": [["Mn", "6a", 0, 0, 0], ["Sn", "6a", 0, 0, 0.2186], ["O", "18b", 0.0497, 0.3544, 0.2885]], "relaxed_in": "r²SCAN+U (U = 1.7 eV on Mn)", "starting_structure": "a calculated one from the Materials Cloud three-dimensional crystals database, as copied in the data set Massive Atomic Diversity"}, "values": {"magnetic_order": "antiferromagnetic", "kind_of_order_is_decided_in_this_method": true, "net_moment_μB_per_formula_unit": 0.0, "site_moments_μB": {"Mn": [4.18, -4.18]}, "with_spin_orbit": {"sizes_of_spin_moments_μB": {"Mn": 4.17}}, "without_it_on_the_same_k_points": {"sizes_of_spin_moments_μB": {"Mn": 4.18}}, "list_of_orders": [{"order": "the ground state's order (spins opposed in all of the Mn–Mn pairs at 3.90 Å and none at 5.39 Å)", "energy_meV_per_magnetic_atom": -17.4}, {"order": "spins opposed in 2/3 of the Mn–Mn pairs at 3.90 Å and 2/3 at 5.39 Å", "energy_meV_per_magnetic_atom": -12.9}, {"order": "spins opposed in half of the Mn–Mn pairs at 3.90 Å and none at 5.39 Å", "energy_meV_per_magnetic_atom": -10.9}, {"order": "spins opposed in half of the Mn–Mn pairs at 3.90 Å and 2/3 at 5.39 Å", "energy_meV_per_magnetic_atom": -9.7}, {"order": "parallel spins", "energy_meV_per_magnetic_atom": 0}]}, "ground_state": {"method": "r²SCAN+U", "program": "dft", "energy_above_hull_meV_per_atom": 14}, "notes_on_the_results": {"notes": ["By their coarse meshes of k-points, the list's energies can be several meV off.", "Another structure of this formula, a measured one (COD 1004021) in space group R-3, lies 12 meV per atom below the crystal.", "Spins are opposed in all of the Mn–Mn pairs at 3.90 Å and in none at 5.39 Å. The spins form alternating (001) layers, 2.3 Å apart.", "This is the lowest state found from six collinear starts. The list's distances and energies, per Mn, are from rougher runs with fewer k-points, on the structure relaxed from parallel spins. With the full k-points, and relaxed only where that promised a gain, this state lies 17.4 meV per Mn below parallel spins. Relaxing this order promised next to no gain, so its structure is the one to which the parallel start relaxed. The list leaves out further states, from −7.7 up."]}}